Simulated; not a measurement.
{"formula": "CaAgAu2Zn4", "space_group": "R-3m", "property": "electric field gradients and quadrupole couplings", "method": {"name": "r²SCAN", "program": "dft", "known_error": "These runs use's own PAW data, which differ from the ground state's."}, "notes": ["The gradients are for atoms at rest. Vzz is the tensor's principal value of largest size. A coupling is the size of eQVzz/h, for the isotope's tabulated quadrupole moment Q (Stone, IAEA, INDC(NDS)-0833, 2021). A site's number counts its element's sites in the structure's order.", "Spin–orbit coupling is left out, which can move the gradients at and beside Au. In our tests it moved some heavy elements' by next to nothing, and Bi's in Bi₂Se₃ by over half."], "caution": "Some of these results are doubtful; see the notes after them.", "structure": {"cell": {"a": 4.352, "c": 26.761}, "sites": [["Ca", "3a", 0, 0, 0], ["Ag", "3b", 0, 0, 0.5], ["Au", "6c", 0, 0, 0.2488], ["Zn", "6c", 0, 0, 0.1272], ["Zn", "6c", 0, 0, 0.4028]], "relaxed_in": "r²SCAN", "starting_structure": "a calculated one from the Alexandria database"}, "values": {"sites": {"Ca": {"Vzz_1e21_V_per_m2": -0.57, "asymmetry": 0.0, "isotope": "43Ca", "quadrupole_coupling_size_MHz": 0.565, "highest_NQR_line_MHz": 0.121}, "Ag": {"Vzz_1e21_V_per_m2": 0.97, "asymmetry": 0.0}, "Au": {"Vzz_1e21_V_per_m2": 8.73, "asymmetry": 0.0, "Vzz_axis": "along c", "isotope": "197Au", "quadrupole_coupling_size_MHz": 115, "highest_NQR_line_MHz": 57.7}, "Zn1": {"Vzz_1e21_V_per_m2": 3.41, "asymmetry": 0.0, "isotope": "67Zn", "quadrupole_coupling_size_MHz": 10.0, "highest_NQR_line_MHz": 3.01}, "Zn2": {"Vzz_1e21_V_per_m2": 5.35, "asymmetry": 0.0, "isotope": "67Zn", "quadrupole_coupling_size_MHz": 15.8, "highest_NQR_line_MHz": 4.74}}}, "ground_state": {"method": "r²SCAN", "program": "dft", "energy_above_hull_meV_per_atom": 115, "magnetic_order": "none"}, "notes_on_the_results": {"notes": ["At Au, a coarser mesh of k-points changes the gradient by 18%.", "By Löwdin's projections in the DFT code, Au's d orbitals hold 9.76 electrons, and dxy + dx²−y² − (dxz + dyz)/2 − dz² is −0.03, with z along the axis of Vzz. These counts move charge from anions to cations, so they compare only between sites with like neighbours, and to about 0.03 electron. A positive imbalance makes Vzz more positive, but uneven p orbitals, which aren't counted, often outweigh it.", "The gradient at Au is less sure than the known error says. Those of linear gold(I) were 11 to 38% too small, and those of square-planar gold(III) up to 1.9 mm/s off, most of all where the measured one is near zero.", "At Ca, Ag, Zn1 and Zn2, a coarser mesh of k-points may change the gradient by up to a quarter, or by 0.04 × 10²¹ V/m² where it is small."]}, "run_times": {"this_property": ["r²SCAN single point with electric field gradients (8 atoms, 3,200 k-points): 60 s on 4 vCPUs (Intel Xeon).", "r²SCAN single point with electric field gradients on a coarser k-mesh as a check (8 atoms, 1,350 k-points): 29 s on 4 vCPUs (Intel Xeon).", "r²SCAN single point (8 atoms, 722 k-points): 31 s on 4 vCPUs (Intel Xeon).", "Together these used 8.0 vCPU-minutes."]}}